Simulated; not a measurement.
{"fragment": "CH2CH2OH", "formula": "C2H5O", "covered_by": "(EtCp)*, 3 in the cell, or 1.9 a nm²", "abbreviations": {"EtCp": "ethylcyclopentadienyl, C7H9"}, "face": "Rh(111)", "about": "Part of a network of reactions for the thermal atomic layer deposition of Rh on itself. The slab was cut from the crystal at rev-vdW-DF2's lattice (a = 3.811 Å), and is 6.6 Å thick, with its lowest 50% of atoms held. In rev-vdW-DF2's tests of this slab with Cl, CO and an adatom, a finer k-mesh than the energies' moved an energy of adsorption by up to 0.01 eV (0.6%), a wider cell (where the site was the same) by 0.04 eV (2.1%), and more held layers by 0.06 eV (3.0%), where the percentages are of those energies' mean size. The clean slab has no moment in rev-vdW-DF2, but r²SCAN+rVV10 has a magnetic state that is 3 meV an atom lower, which isn't used.", "method": "Plane-wave PAW DFT in our DFT code. rev-vdW-DF2 made the structures and vibrations, from starts that learned potentials proposed, and r²SCAN+rVV10, optB88-vdW and RPBE are single points on those structures. optB88-vdW is close kin to rev-vdW-DF2, so their agreement shows little. RPBE has no dispersion, so it binds large fragments too weakly, to the slab and to each other. A star marks what is adsorbed. Energies are electronic, with no zero-point energy unless they say so. PET-MAD ran with D3 dispersion. The slab is Rh100, with its lowest 50 atoms held, in a cell of 1.57 nm² by 25 Å, with a dipole correction. Its k-mesh is 2×2 shifted for structures and 3×3 for energies, which are extrapolated from a Gaussian smearing of 0.2 eV. Each energy had a search for lower electronic states. rev-vdW-DF2's also tested for a magnet, and the other methods have spin only where it found one. In a bond or a structure the slab's atoms are marked (s) and the layer's (l), and z is from the slab's highest atom under the layer alone. Atoms count as bonded within 1.22 times the sum of their covalent radii plus 0.1 Å, and hollows of different stacking aren't told apart. Wavenumbers are with the slab held still, so by the reduced mass the stretch of a bond to one of its atoms is too low, by up to about half where that atom is much the lighter. The layer is held still too, so the stretch of a heavy atom's bond to one of its light atoms can be several times too low. The layer's copies are spectators, and whatever the equation names is added to them. Every structure has that same count, which stay whole on the slab but are arranged anew, and its energy is taken against the layer alone, as its own search arranged it, which needn't be the lowest way. What is added can squeeze the spectators into the rest of a small cell, which can cost more than on a wide face at this coverage. Only a metal atom that is added, bare or in a complex, may bond to spectators, and not if one of its ligands is their like. Any other bond to one counts as another species, and so as another step. Whether such a layer would form, or last at a process's temperature, isn't tested here.", "the_layer_alone_in_rev-vdW-DF2": {"copies_by_their_bonds": {"C to 1 Rh (×5)": 3}}, "known_errors": ["Against 9 binding energies of H, O and small molecules on Ru, Rh and Ir, derived from measurements, the mean absolute error was 0.33 eV (29% of the mean size) in rev-vdW-DF2, 0.49 (43%) in r²SCAN+rVV10, 0.33 (29%) in optB88-vdW and 0.29 (25%) in RPBE. In rev-vdW-DF2, all of them were too strong. RPBE's error is mostly that of NH₃ and two alkanes, which it binds too weakly or not at all. In rev-vdW-DF2, 7 differences between them of over 0.2 eV (0.61 on average) were 25% off, and 100% had the right sign. So rev-vdW-DF2 missed our pass mark (0.2 eV and 25%, with differences under 50% off and 85% right in sign). Trends between faces are barely tested. No measured case had a halogen, a precursor or a large ligand, or was on Mo or a compound.", "That check is of clean faces. Among spectators only two values were checked, water's binding among O on Ru and CO's barrier to burning among O on Rh (with 0.44 of a layer, against the measured 0.5), and the mean absolute error was 0.18 eV (20% of the mean size) in rev-vdW-DF2, 0.33 (37%) in r²SCAN+rVV10, 0.18 (21%) in optB88-vdW and 0.27 (30%) in RPBE. These are too few for a pass.", "A lower arrangement may exist. A fragment that is no step's reactant has seldom had such a start.", "Of 161 random states and tops on covered faces, a search twice as long from another seed found one lower by over 0.1 eV for 29 (18%), by 1.12 eV at most, and only a higher one for 25. It found one for 1 of the 2 that had none.", "In 14 random cases with no spin in the narrower cells, VASP's r²SCAN+rVV10 gave the saddles' heights over their two ends within 0.008 eV of this program's on average (1.0% of their mean size), and 0.04 eV at worst."], "search": "The learned potential PET-MAD relaxed 73 starts, and then 32 changes to the lowest. Some were set aside, as a spectator broke up (8 starts); it bonded to a spectator (6 starts); it broke up (3 starts). Another learned potential relaxed the lowest again. DFT relaxed 4 of the proposed structures.", "reaction": "2 CH4(g) + H2O(g) → CH2CH2OH* + 2.5 H2(g)", "its_energy_eV": {"covered": {"rev-vdW-DF2": 1.58, "r²SCAN+rVV10": 1.65, "optB88-vdW": 1.47, "RPBE": 2.67, "range": "1.20 eV, 65% of their mean size (0.18 eV without RPBE)", "signs": "agree"}, "clean": {"rev-vdW-DF2": 1.39, "r²SCAN+rVV10": 1.38, "optB88-vdW": 1.34, "RPBE": 2.63}}, "rise_from_the_clean_face_eV": {"rev-vdW-DF2": 0.18, "r²SCAN+rVV10": 0.27, "optB88-vdW": 0.13, "RPBE": 0.04, "range": "0.23 eV, 148% of their mean size (0.14 eV without RPBE)", "signs": "agree"}, "in_rev-vdW-DF2": {"bonded": "C to 1 Rh; O to 1 Rh", "bonded_on_the_clean_face": "C to 1 Rh; O to 1 Rh", "bonds_to_the_slab_Å": {"C1–Rh(s)": [2.09], "O7–Rh(s)": [2.3]}, "own_bonds_Å": {"C1–H2": 1.1, "C1–H3": 1.1, "C1–C4": 1.51, "C4–H5": 1.11, "C4–H6": 1.1, "C4–O7": 1.46, "O7–H8": 0.98}, "bader_charge_e": -0.18, "bader_charges_e": {"C1": -0.12, "H2": -0.01, "H3": -0.01, "C4": 0.43, "H5": -0.0, "H6": 0.01, "O7": -1.03, "H8": 0.54}, "work_function_eV": {"the_layer_alone": 3.77, "with_it": 3.72}, "wavenumbers_cm-1": "82 113 121 203 240 390 467 521 646 839 889 1001 1039 1066 1205 1269 1334 1381 1418 2862 2901 2913 2951 3442", "to_the_nearest_spectators_Å": ["H3–H(l) 2.41", "O7–H(l) 2.52", "H2–H(l) 2.85"], "structure_Å": "C1 0.00 0.00 2.00; H2 0.19 -1.04 2.32; H3 -1.00 0.29 2.37; C4 1.06 0.89 2.60; H5 0.97 0.96 3.70; H6 2.08 0.54 2.35; O7 1.02 2.26 2.10; H8 0.08 2.54 2.05; Rh(s) -0.09 0.02 -0.09; Rh(s) 1.26 2.36 -0.19; H(l) -3.27 1.11 2.32; H(l) 3.26 3.42 2.28; H(l) 1.83 -3.37 2.33"}, "notes": ["Some of the clean face's values are from a cell of another width."], "run_times": ["a search for a fragment's layers with the learned potential PET-MAD (196 atoms): 5,414 s on 16 vCPUs (AMD EPYC).", "anneals by molecular dynamics, and relaxations with a learned potential, and not DFT (148 atoms): 151 s on one shared H100.", "relaxations with a learned potential, and not DFT, 2 runs (148 to 156 atoms): 2 s each on one shared H100.", "rev-vdW-DF2 relaxation of a slab in our DFT code, 8 runs (148 to 156 atoms): 252 to 813 s each on 16 vCPUs (AMD EPYC, Intel Xeon).", "rev-vdW-DF2 single point on a slab in our DFT code, with a search for lower electronic states, 4 runs (148 to 156 atoms): 108 to 2,786 s each on 16 vCPUs (AMD EPYC, Intel Xeon).", "a search for a fragment's poses with the learned potential PET-MAD (108 atoms): 574 s on 16 vCPUs (Intel Xeon).", "a search for a fragment's poses among spectators with the learned potential PET-MAD (156 atoms): 947 s on 16 vCPUs (AMD EPYC).", "r²SCAN+rVV10 single point on a slab in our DFT code, with a search for lower electronic states, 2 runs (148 to 156 atoms): 453 to 562 s each on 16 vCPUs (AMD EPYC).", "optB88-vdW single point on a slab in our DFT code, with a search for lower electronic states, 2 runs (148 to 156 atoms): 185 to 347 s each on 16 vCPUs (AMD EPYC, Intel Xeon).", "RPBE single point on a slab in our DFT code, with a search for lower electronic states, 2 runs (148 to 156 atoms): 146 to 149 s each on 16 vCPUs (AMD EPYC).", "rev-vdW-DF2 force constants of an adsorbate by finite differences in our DFT code, 2 runs (156 atoms): 1,017 to 1,085 s each on 16 vCPUs (AMD EPYC)."]}